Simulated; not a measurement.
{"formula": "K3Ir2O6", "space_group": "R-3", "property": "phonon spectrum", "method": {"name": "harmonic phonons by finite displacements in r²SCAN", "program": "The DFT code for the forces and phonopy 4.13 for the interpolation, with our own scripts for the force constants and sums", "known_error": "Our tests against measurement had no spectrum whose electrons changed their state."}, "notes": ["Wavevectors q are in the reciprocal axes of the conventional cell. After ≡ comes the shortest equivalent one.", "The values leave out spin–orbit coupling.", "The remaining notes are on the crystal's structure and ground state.", "With spin–orbit coupling a gap in r²SCAN is usually too narrow, so it needn't be nearer the real one than the gap without.", "The magnetic orders were compared without spin–orbit coupling, which is strong on Ir, and can change which is lowest.", "r²SCAN can choose the wrong magnetic order, or give one to a crystal that really has none."], "caution": "Some of these results are doubtful; see the notes after them.", "structure": {"cell": {"a": 10.828, "c": 10.572}, "sites": [["K", "18f", 0.0269, 0.3957, 0.3474], ["Ir", "3a", 0, 0, 0], ["Ir", "3b", 0, 0, 0.5], ["Ir", "6c", 0, 0, 0.2424], ["O", "18f", 0.0199, 0.1444, 0.3714], ["O", "18f", 0.0277, 0.1537, 0.8803]], "relaxed_in": "r²SCAN", "starting_structure": "a measured one from the Crystallography Open Database"}, "values": {"has_imaginary_modes": null, "highest_frequency_cm-1": null, "mean_frequency_cm-1": null, "zero_point_energy_meV_per_atom": null, "vibrational_entropy_J_per_K_mol_atoms": null, "isochoric_heat_capacity_J_per_K_mol_atoms": null}, "ground_state": {"method": "r²SCAN", "program": "dft", "energy_above_hull_meV_per_atom": 0, "magnetic_order": "ferrimagnetic"}, "notes_on_the_results": {"notes": ["The spectrum isn't settled, since shifts of the atoms by about 0.003 Å changed the energy or the moments by more than harmonic forces allow.", "So the following numbers, which the forces give all the same, don't count as values. They may be far off, and show neither that the crystal is stable nor that it would distort. They were found by frozen waves at 4 distinct wavevectors, interpolated by phonopy from a superlattice that is at least 14 Å across. The lowest mode is 932i cm⁻¹ at q = (0, 1/2, 1).", "At Γ the optical modes are at 817i, 150i, 73, 79, 80 (×2), 81 (×2), 85, 105 (×2), 113 (×2), 126, 133 (×2), 139, 145 (×2), 160, 167, 168 (×2), 183 (×2), 186 (×2), 224, 225, 254, 259 (×2), 283, 323 (×2), 352 (×2), 360, 384 (×2), 411 (×2), 426 (×2), 438 (×2), 438, 453 (×2), 457, 474, 535, 559 (×2), 565 (×2), 595 (×2), 597, 604 (×2), 684 and 685 cm⁻¹. The whole spectrum's top is 797 cm⁻¹.", "On the zone's boundary, where a wave doubles the cell, the lowest mode at each point is 932i cm⁻¹ at q = (0, 1/2, 1), 33 cm⁻¹ at q = (1/2, 0, 1/2) and 63 cm⁻¹ at q = (0, 0, 3/2) ≡ (0, 1, 1/2).", "With every imaginary mode, which is 5.9% of all, taken as a real one of the same size, the sums over the zone give a mean frequency of 304 cm⁻¹, a zero-point energy of 56.6 meV per atom, and at 298 K an entropy of 24.5 and a heat capacity of 20.2 J/(K·mol of atoms).", "The remaining notes are on the crystal's structure and ground state.", "Without a U, the gap in r²SCAN of a compound with moments on an open d shell can be several times too narrow.", "Spin–orbit coupling takes the ground state's largest spin moment from 0.52 to 0.14 μB."]}, "run_times": {"this_property": ["r²SCAN single point, 105 runs (spin-polarised): from 19 s (22 atoms, 128 k-points) to 6.0 min (44 atoms, 64 k-points) on 16 vCPUs, summing to 5.7 h.", "phonopy, phonon spectrum and thermal properties from given force constants (22 atoms): 3 s on 4 vCPUs (AMD EPYC).", "Together these used 92 vCPU-hours."]}}